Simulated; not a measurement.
{"formula": "MnSn2S4", "space_group": "Imma", "property": "barrier to an atom's migration", "of": {"atom": "S", "mechanism": "vacancy", "path": "the easiest that leads in all three directions"}, "method": {"name": "r²SCAN in a supercell, on paths from nudged elastic bands in the learned potential PET-OMat", "program": "The DFT code, with UPET 0.3.1 and ASE 3.30 for the paths", "known_error": "Nonmetals' vacancies in metals weren't tested against measurements, but plain r²SCAN missed 15 measured barriers of other vacancies by 0.12 eV on average; none of those tests was on a magnet."}, "notes": ["The barrier is the least energy, above the lowest form of one isolated vacancy, at which the hops that were found join into one network in three directions. The energy to make the vacancy, its binding to other defects, and zero-point motion are left out.", "The supercell has 56 atoms and repeats every 11.4 Å, with the crystal's lattice held. The vacancy is neutral, since the crystal comes out as a metal. If the real one has a gap, its vacancy may be charged, and have another barrier.", "The potential's own figures and the hops' lengths come from structures that the learned potential PET-OMat relaxed and DFT didn't. The potential was trained on PBE.", "The limiting hop is that of DFT's path, and needn't be the one that sets the potential's own barrier.", "PET-OMat takes no spins as input, and learned mostly from parallel ones.", "An element's sites are numbered in the order in which the structure lists them.", "The search follows a limited number of forms and hops, and can miss a lower path.", "Fixed settings of the search for hops, unless a run says otherwise: BFGS relaxes the defect's forms to 0.015 eV/Å or for 150 steps, whichever comes first. Each hop is first relaxed halfway along, in up to 5 of the roomiest ways past the atoms in between. Only hops that may bear on a barrier, and a few more, get a band, by one of those ways. Another way gets one only if its middle lies below that band's top, so a lower way can be missed. A band starts with 5 to 9 images between its ends, and has springs of 1 eV/Å² and the improved tangent. FIRE moves it to 0.3 eV/Å or for 25 steps, and then, with its top image climbing and looser limits for the others, to 0.04 eV/Å or for 80 steps. A band that passes a resting place is split there. A top image that hasn't settled is then moved on its own, by BFGS. A hop is given up if its ends relax to other places, if over 0.12 eV/Å is left on its top image, or if an atom jumps over 2.2 Å between images. In a larger cell BFGS relaxes each form and saddle to 0.01 eV/Å or for 110 steps, with a saddle kept from moving along its unstable mode, or along its band if none is found. It counts as lost there if its fastest atom's distance to one of its 4 nearest neighbours changes by over 0.3 Å. Any band still running 120 minutes into the search is stopped, and so is any relaxation at 180 minutes.", "Fixed settings of the denser bands in PET-OMat: up to 12 hops that still have no saddle, and may decide the easiest path or the barrier that was asked for, get such bands from two starts, and keep the lower. Those have 7 to 35 images between their ends, whatever number the run has set, and springs of 5 eV/Å². FIRE moves them whole for up to 250 steps, and only then do their top images climb, by BFGS. They are given up 220 minutes into the search, and in this potential the search's other two limits on time are 180 minutes longer than usual.", "Fixed settings of DFT's correction of a hop: it takes up to 10 quasi-Newton steps, which start from the potential's force constants and move no atom over 0.2 Å. They end once the next is predicted to change the energy by under 0.02 eV, or 0.06 after the last that is allowed, and that change is added. A saddle whose first forces reach 0.15 eV/Å (rms) is also tested by a step off it, if any step is left.", "The values leave out spin–orbit coupling.", "The remaining notes are on the crystal's structure and ground state.", "Without a U, r²SCAN can turn an insulating sulfide or selenide with moments into a metal, as r²SCAN did GaV₄S₈ in our tests, though most such metals had no gap in HSE06 either.", "r²SCAN can give a metal moments that are too large, or that the real one lacks, and can choose the wrong order."], "caution": "Some of these results are doubtful; see the notes after them.", "values": {"barrier_in_all_three_directions_eV": 0.45, "hops_calculated_in_DFT": [{"between": "the split form on S1/S2 and S1", "length_Å": 1.52, "saddle_above_the_lowest_form_eV": 0.04}, {"between": "the split form on S1/S2 and S2", "length_Å": 2.28, "saddle_above_the_lowest_form_eV": 0.31}, {"between": "the split form on S1/S2 and the split form on S1/S2", "atoms_move_in_step": false, "atoms_move_by_Å": [3.73, 1.52, 1.52], "saddle_above_the_lowest_form_eV": 0.44}, {"between": "the split form on S1/S2 and S1", "atoms_move_by_Å": [3.73, 1.52], "saddle_above_the_lowest_form_eV": 0.45}, {"between": "S1 and S1", "length_Å": 3.73, "direction": "in the ac plane", "saddle_above_the_lowest_form_eV": 0.45}, {"between": "S1 and S1", "length_Å": 4.78, "direction": "in the bc plane", "saddle_above_the_lowest_form_eV": 0.45}, {"between": "the split form on S1/S2 and S1", "atoms_move_by_Å": [3.73, 1.52], "saddle_above_the_lowest_form_eV": 0.45}, {"between": "the split form on S1/S2 and the split form on S1/S2", "atoms_move_by_Å": [3.97, 2.28, 1.52], "saddle_above_the_lowest_form_eV": 0.97}], "energy_above_the_lowest_form_eV": {"the split form on S1/S2": 0.0, "S1": 0.04, "S2": 0.15}, "neighbours_of_the_moving_atom": {"at_the_limiting_saddle": "3 Sn at 2.55 to 2.67 Å and 4 S at 3.10 to 3.28 Å", "nearest_other_atom_there": "Mn at 3.89 Å", "nearest_Sn_there_had_they_not_moved": "2.84 to 3.35 Å", "nearest_Sn_when_it_is_on_its_lattice_site": "2 at 2.60 to 2.72 Å"}, "by_the_learned_potential_alone": {"barrier_in_all_three_directions_without_size_correction_eV": 0.85, "energies_along_the_limiting_hop_without_size_correction_eV": [0.0, 0.21, 0.58, 0.69, 0.78, 0.86, 0.79, 0.7, 0.61, 0.23, 0.0], "limiting_hop_bows_by_Å": 0.5}}, "structure": {"cell": {"a": 7.44, "b": 8.644, "c": 9.772}, "sites": [["Mn", "4c", 0.25, 0.25, 0.25], ["Sn", "4a", 0, 0, 0], ["Sn", "4e", 0, 0.25, 0.6846], ["S", "8h", 0, 0.0585, 0.2609], ["S", "8i", 0.2274, 0.25, -0.0144]], "relaxed_in": "r²SCAN", "starting_structure": "a calculated one from the Alexandria database"}, "ground_state": {"method": "r²SCAN", "program": "dft", "energy_above_hull_meV_per_atom": 112, "magnetic_order": "ferromagnetic"}, "notes_on_the_results": {"notes": ["As the potential relaxes it in this supercell, without DFT, the vacancy is lowest at S1. It is 0.07 eV higher when split, with one S between two empty sites, S1 and S2, that lie 3.60 Å apart (that S has 1 Mn at 2.31 Å and 2 Sn at 2.57 to 2.65 Å); and 0.14 eV higher at S2 (1 atom of Sn has moved 1.2 Å).", "The potential's figures are counted from its own lowest form, which it puts 0.07 eV below the one that is lowest in r²SCAN.", "The barrier isn't corrected for the strain between the defect and its periodic copies, which is often worth 0.1 eV. The potential's correction, from a cell of 280 atoms (19.5 Å), wasn't applied, since the potential misses r²SCAN's energy for a form or saddle here by over 0.2 eV. With the larger cell's energies, the potential's own barrier would go from 0.85 to 0.77 eV. No elastic band was run there, and its forms and saddles were only relaxed again, so one of them may have turned into another.", "The supercell's net moment is 35.3 μB with the vacancy at rest, and 34.7 at the saddle. Each was started from one pattern of spins, and other states of the spins or orbitals, which weren't searched, could shift the barrier.", "On the potential's vacancy and saddle, r²SCAN found forces of 0.31 eV/Å (rms). Relaxing them in r²SCAN moved atoms by up to 0.31 Å. That took 5 steps for the vacancy and 3 steps for the saddle.", "Of 40 candidate hops, the potential has a finished band for 33. The search dropped 2 of the 40 beforehand, for lying over about 5 eV halfway or for sliding to another resting place. With no correction for the cell's size, it has the limiting hop's top at 0.86 eV. The lowest hops that this calculation left to the potential are one from the split form on S1/S2 to the split form on S1/S2, in which 3 atoms move, but not in step, by 3.73, 1.52 and 1.52 Å, with its top at 0.36 eV; one from S1 to S1, of 3.31 Å along b, at 0.67 eV; one from the split form on S1/S2 to S1, in which 2 atoms move together, by 3.31 and 1.52 Å, at 0.67 eV. Those with no finished band include one from the split form on S1/S2 to S2, in which 2 atoms move, by 3.97 and 1.52 Å, whose roughly relaxed middle lies at 1.17 eV.", "The easiest path, which crosses the crystal along a, takes 0.43 eV with a size correction, by a calculation that rests partly on structures which only the potential relaxed.", "In the supercell the potential has 0.35 eV for the saddle that limits its own easiest path, and on the same structures, with no atom moved, a second potential, MACE-MPA-0, has 0.32 eV."]}, "run_times": {"this_property": ["The learned potential PET-OMat, relaxations and nudged elastic bands for a vacancy's hops, then single points of the smaller cell in MACE-MPA-0 (55 atoms, at least 33 paths, minima and saddles relaxed again with 279 atoms): 25 min on 16 vCPUs (AMD EPYC).", "The learned potential PET-OMat, finite-difference Hessian to precondition DFT's steps, 11 runs (55 atoms): 24 to 45 s each on 4 vCPUs, summing to 6.1 min.", "r²SCAN single point, 85 runs (55 atoms, 4×4×4 k-mesh, spin-polarised): 99 s to 11 min each on 16 vCPUs, summing to 8.6 h.", "Together these used 145 vCPU-hours."]}}